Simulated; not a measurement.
{"formula": "GeS2", "space_group": "P2_1/c", "property": "Seebeck coefficient against doping and temperature", "of": {"carriers": "electrons"}, "method": {"name": "Boltzmann equation at a constant relaxation time, on r²SCAN's bands with spin–orbit coupling and without rVV10", "program": "The DFT code and BoltzTraP2 26.3.1", "known_error": "In our only tests with gaps over 1 eV in r²SCAN, on three oxides and TiCoSb, whose gaps reach 2.2 eV, it fell short of all 14 measured coefficients, typically by a third. Our checks add no k-points between the lines that a note describes, so a value can occasionally be off by several times what they show, above all where many bands cross near an edge, as in a supercell."}, "notes": ["Each mass is that of one parabolic band with as many electrons and the same conductivity or Seebeck coefficient.", "While one sign of carrier conducts, the coefficient depends on how the relaxation time changes with energy, and not on its length. The second set of values has scattering in proportion to the density of states, which in doped crystals missed measurements by more, nearly always falling short, and sometimes had the wrong sign.", "The highest power factor is sought among the dopings of 10¹⁷ to 10²¹ per cm³ that give the coefficient the carriers' own sign, and leave the Fermi level within 0.5 eV of the gap.", "Doping only moves the Fermi level in the static crystal's bands, which is crude at 10²¹ per cm³. Phonon drag and polarons are left out, and whether the crystal can be so doped or so heated isn't calculated.", "The remaining notes are on the crystal's structure and ground state.", "A real form can lie above another if it is made at high pressure or temperature. DFT can also misrank two forms, as r²SCAN puts rutile above anatase, and hcp Co above bcc.", "The gap in r²SCAN+rVV10 is typically 20 to 30% too narrow, by our tests."], "caution": "Some of these results are doubtful; see the notes after them.", "structure": {"cell": {"a": 6.719, "b": 16.122, "c": 11.445, "beta": 90.79}, "sites": [["Ge", "4e", 0.1576, 0.1527, 0.279], ["Ge", "4e", 0.1734, 0.6925, 0.7761], ["Ge", "4e", 0.329, 0.1516, 0.7208], ["Ge", "4e", 0.3399, 0.5026, 0.7045], ["S", "4e", 0.0731, 0.1691, 0.5998], ["S", "4e", 0.1686, 0.6772, 0.2133], ["S", "4e", 0.1763, 0.6091, 0.622], ["S", "4e", 0.2213, 0.0364, 0.3779], ["S", "4e", 0.2727, 0.1129, 0.1053], ["S", "4e", 0.3293, 0.2442, 0.8633], ["S", "4e", 0.3332, 0.0257, 0.8006], ["S", "4e", 0.4202, 0.6677, 0.9019]], "relaxed_in": "r²SCAN+rVV10", "starting_structure": "a measured one from the Crystallography Open Database"}, "values": {"net_doping_per_cm3": [1e+18, 1e+19, 1e+20, 1e+21], "seebeck_coefficient_microvolt_per_K": {"300 K": [-552, -355, -164, -9], "600 K": [-614, -416, -218, -48], "900 K": [-655, -456, -259, -83]}, "seebeck_coefficient_with_scattering_by_density_of_states_microvolt_per_K": {"300 K": [-507, -311, -135, 26], "600 K": [-586, -388, -193, 1], "900 K": [-624, -425, -227, -29]}, "seebeck_coefficient_by_axis_microvolt_per_K": {"best conducting": {"300 K": [-556, -359, -168, -7], "600 K": [-617, -418, -221, -42], "900 K": [-654, -456, -258, -75]}, "second": {"300 K": [-513, -315, -117, -22], "600 K": [-570, -372, -174, null], "900 K": [null, null, null, null]}, "third": {"300 K": [-593, -396, -202, null], "600 K": [-643, -445, -245, null], "900 K": [-701, -503, -307, null]}}, "conductivity_over_relaxation_time_1e18_per_ohm_m_s": {"300 K": [0.031, 0.31, 2.9, 12], "600 K": [0.023, 0.23, 2.2, 12], "900 K": [0.017, 0.17, 1.6, 10]}, "conductivity_over_relaxation_time_by_axis_1e18_per_ohm_m_s": {"best conducting": {"300 K": [0.08, 0.79, 7.4, 34], "600 K": [0.061, 0.61, 5.8, 31], "900 K": [0.046, 0.45, 4.3, 27]}, "second": {"300 K": [0.011, 0.11, 0.84, 1.3], "600 K": [0.0057, 0.056, 0.47, null], "900 K": [null, null, null, null]}, "third": {"300 K": [0.0028, 0.028, 0.29, null], "600 K": [0.0027, 0.027, 0.26, null], "900 K": [0.0024, 0.024, 0.23, null]}}, "fermi_level_above_the_conduction_band_bottom_eV": {"300 K": [-0.1, -0.04, 0.03, 0.21], "600 K": [-0.27, -0.15, -0.02, 0.19], "900 K": [-0.45, -0.27, -0.09, 0.15]}, "conductivity_mass_in_electron_masses": {"300 K": [0.9, 0.91, 0.99, 2.3], "600 K": [1.2, 1.2, 1.3, 2.4], "900 K": [1.6, 1.6, 1.7, 2.8]}, "seebeck_mass_in_electron_masses": {"300 K": [1.6, 1.6, 1.5, null], "600 K": [1.3, 1.3, 1.2, 0.8], "900 K": [1.2, 1.2, 1.1, 0.96]}, "highest_power_factor_over_relaxation_time_1e10_W_per_m_K2_s": {"300 K": 7.7, "600 K": 11, "900 K": 12}, "doping_at_that_power_factor_per_cm3": {"300 K": 9e+19, "600 K": 1e+20, "900 K": 2e+20}, "seebeck_coefficient_at_that_power_factor_microvolt_per_K": {"300 K": -173, "600 K": -186, "900 K": -188}, "gap_of_these_bands_eV": 2.73}, "ground_state": {"method": "r²SCAN+rVV10", "program": "dft", "energy_above_hull_meV_per_atom": 8, "magnetic_order": "none"}, "notes_on_the_results": {"notes": ["The bands have a gap of 2.73 eV, against a gap of 2.74 eV without spin–orbit coupling.", "The sums count the calculated bands' states within 1.2 eV of the band edges, with BoltzTraP2's limit on the Fermi function's argument (fd._FD_XMAX) set to 60. For the second set, our script finds the mean squared velocity at each energy in bins of 0.005 meV, on up to eight randomly shifted k-meshes.", "BoltzTraP2 interpolated the bands from 297 k-points that symmetry leaves distinct, and misses further points near the edges by about 2 meV. The crystal's lattice planes lie up to 16.1 Å apart, so each k-point near a band edge was put on a line of 16 across the zone, at right angles to those planes. As a check, the sums were repeated with lines of half as many, and with a Fourier series that is smoother from one line to the next, each time with other random shifts. That changes the given tables of Seebeck coefficients and conductivities by 5% or less, with a coefficient's size taken as at least 86 μV/K and at most 500. Any that it changes by over 5%, or doesn't give, is null, as is an axis's coefficient wherever its conductivity is. So is any mass or power factor that rests on one, or itself changes by over 10%, or whose best doping isn't settled. A Seebeck mass is also null where the coefficient is under 10 μV/K in size.", "The values without an axis are for grains of all orientations side by side. In so low a symmetry the axes are the conductivity's principal ones, which are found anew at each doping and temperature. It can conduct under 5% as well along the second and along the third as it does at best, so the coefficient there is of little use.", "The remaining notes are on the crystal's structure and ground state.", "The crystal lies 8 meV per atom above another structure of this formula, a measured one (COD 1528803) in space group I-42d, whose strongest bonds, judged by their lengths, form a three-dimensional network."]}, "run_times": {"this_property": ["r²SCAN single point, 2 runs (48 atoms): 10 s (8 k-points) and 20 s (36 k-points) on 16 vCPUs (AMD EPYC).", "r²SCAN single point with band energies, 2 runs (48 atoms, 8 k-points): 15 s (bands at 15 k-points) and 27 s (bands at 37 k-points) on 16 vCPUs (AMD EPYC).", "r²SCAN+SOC single point with band energies, 2 runs (48 atoms, 8 k-points): 6 s (bands at 15 k-points) and 9 s (bands at 56 k-points) on one H100 GPU.", "r²SCAN+SOC single point with band energies, 4 runs (48 atoms, 8 k-points): from 3.2 min (bands at 44 k-points) to 9.9 min (bands at 71 k-points) on 16 vCPUs, summing to 26 min.", "BoltzTraP2, band interpolation and Boltzmann transport, 3 runs (48 atoms, 48 bands): from 22 s (153 irreducible k-points) to 34 s (297 irreducible k-points) on 4 vCPUs (AMD EPYC), summing to 82 s.", "Together these used 7.3 vCPU-hours and 14 s of an H100."]}}